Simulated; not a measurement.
{"formula": "Ba6TeSe2S3", "space_group": "C2/m", "property": "Seebeck coefficient against doping and temperature", "of": {"carriers": "holes"}, "method": {"name": "Boltzmann equation at a constant relaxation time, on HSE06's bands with spin–orbit coupling, as our own script fitted them to its levels and r²SCAN's", "program": "The DFT code and BoltzTraP2 26.3.1", "known_error": "In our only tests with gaps over 1 eV in r²SCAN, on three oxides and TiCoSb, whose gaps reach 2.2 eV, it fell short of all 14 measured coefficients, typically by a third. Our checks add no k-points between the lines that a note describes, so a value can occasionally be off by several times what they show, above all where many bands cross near an edge, as in a supercell."}, "notes": ["Each mass is that of one parabolic band with as many holes and the same conductivity or Seebeck coefficient.", "While one sign of carrier conducts, the coefficient depends on how the relaxation time changes with energy, and not on its length. The second set of values has scattering in proportion to the density of states, which in doped crystals missed measurements by more, nearly always falling short, and sometimes had the wrong sign.", "The highest power factor is sought among the dopings of 10¹⁷ to 10²¹ per cm³ that give the coefficient the carriers' own sign, and leave the Fermi level within 0.5 eV of the gap.", "Doping only moves the Fermi level in the static crystal's bands, which is crude at 10²¹ per cm³. Phonon drag and polarons are left out, and whether the crystal can be so doped or so heated isn't calculated.", "The remaining notes are on the crystal's structure and ground state.", "The gap in r²SCAN+rVV10 is typically 20 to 30% too narrow, by our tests.", "With spin–orbit coupling a gap in r²SCAN+rVV10 is usually too narrow, so it needn't be nearer the real one than the gap without."], "caution": "Some of these results are doubtful; see the notes after them.", "structure": {"cell": {"a": 20.253, "b": 4.64, "c": 9.302, "beta": 103.38}, "sites": [["Ba", "4i", 0.1656, 0, 0.5872], ["Ba", "4i", 0.1725, 0, 0.0817], ["Ba", "4i", 0.4982, 0, 0.266], ["Te", "2a", 0, 0, 0], ["Se", "4i", 0.3328, 0, 0.6653], ["S", "2c", 0, 0, 0.5], ["S", "4i", 0.3337, 0, 0.1686]], "relaxed_in": "r²SCAN+rVV10", "starting_structure": "a calculated one from the Alexandria database"}, "values": {"net_doping_per_cm3": [1e+18, 1e+19, 1e+20, 1e+21], "seebeck_coefficient_microvolt_per_K": {"300 K": [481, 286, 110, 24], "600 K": [565, 368, 178, 55], "900 K": [621, 424, 231, 85]}, "seebeck_coefficient_with_scattering_by_density_of_states_microvolt_per_K": {"300 K": [420, 229, 77, -17], "600 K": [511, 315, 128, -15], "900 K": [561, 364, 170, 4]}, "seebeck_coefficient_by_axis_microvolt_per_K": {"best conducting": {"300 K": [484, 289, 113, 23], "600 K": [567, 369, 179, 46], "900 K": [619, 421, 228, 72]}, "second": {"300 K": [480, 285, 107, -13], "600 K": [556, 358, 165, 23], "900 K": [603, 405, 211, 63]}, "third": {"300 K": [432, 239, 97, 88], "600 K": [621, 428, 278, 150], "900 K": [744, 547, 361, 172]}}, "conductivity_over_relaxation_time_1e18_per_ohm_m_s": {"300 K": [0.041, 0.41, 3.6, 16], "600 K": [0.032, 0.32, 2.9, 15], "900 K": [0.025, 0.25, 2.3, 14]}, "conductivity_over_relaxation_time_by_axis_1e18_per_ohm_m_s": {"best conducting": {"300 K": [0.078, 0.77, 7.0, 31], "600 K": [0.063, 0.62, 5.7, 29], "900 K": [0.048, 0.48, 4.4, 25]}, "second": {"300 K": [0.04, 0.4, 3.5, 10], "600 K": [0.031, 0.3, 2.7, 9.7], "900 K": [0.022, 0.22, 2.0, 9.1]}, "third": {"300 K": [0.0048, 0.045, 0.26, 6.1], "600 K": [0.0035, 0.034, 0.33, 6.4], "900 K": [0.0042, 0.042, 0.44, 6.3]}}, "fermi_level_below_the_valence_band_top_eV": {"300 K": [-0.08, -0.02, 0.07, 0.29], "600 K": [-0.22, -0.1, 0.04, 0.27], "900 K": [-0.39, -0.21, -0.02, 0.24]}, "conductivity_mass_in_electron_masses": {"300 K": [0.68, 0.69, 0.79, 1.8], "600 K": [0.87, 0.88, 0.97, 1.9], "900 K": [1.1, 1.1, 1.2, 2.1]}, "seebeck_mass_in_electron_masses": {"300 K": [0.91, 0.91, 0.87, 0.79], "600 K": [0.87, 0.87, 0.86, 0.94], "900 K": [0.9, 0.9, 0.9, 1.0]}, "highest_power_factor_over_relaxation_time_1e10_W_per_m_K2_s": {"300 K": 4.9, "600 K": 9.3, "900 K": 14}, "doping_at_that_power_factor_per_cm3": {"300 K": 5e+19, "600 K": 1e+20, "900 K": 2e+20}, "seebeck_coefficient_at_that_power_factor_microvolt_per_K": {"300 K": 159, "600 K": 170, "900 K": 170}, "gap_of_these_bands_eV": 2.37}, "ground_state": {"method": "r²SCAN+rVV10", "program": "dft", "energy_above_hull_meV_per_atom": 21, "magnetic_order": "none"}, "notes_on_the_results": {"notes": ["The bands are r²SCAN's, corrected by a fit to HSE06's own levels at 36 k-points. Near the edges the fit misses a point that is left out of it by about 1 meV, on average.", "The bands have a gap of 2.37 eV, against a gap of 1.95 eV in r²SCAN with spin–orbit coupling.", "Within 0.3 eV of their top, the valence bands have maxima at Γ (one valley) and at Γ (one valley, 0.21 eV lower).", "The sums count the calculated bands' states within 1.2 eV of the band edges, with BoltzTraP2's limit on the Fermi function's argument (fd._FD_XMAX) set to 60. For the second set, our script finds the mean squared velocity at each energy in bins of 0.005 meV, on up to eight randomly shifted k-meshes.", "BoltzTraP2 interpolated the bands from 1,409 k-points that symmetry leaves distinct, and misses further points near the edges by about 1 meV. The crystal's lattice planes lie up to 9.9 Å apart, so each k-point near a band edge was put on a line of 16 across the zone, at right angles to those planes. As a check, the sums were repeated with lines of half as many, and with a Fourier series that is smoother from one line to the next, each time with other random shifts. That changes the given tables of Seebeck coefficients and conductivities by 1% or less, with a coefficient's size taken as at least 86 μV/K and at most 500.", "The values without an axis are for grains of all orientations side by side. In so low a symmetry the axes are the conductivity's principal ones, which are found anew at each doping and temperature. It can conduct under 5% as well along the third as it does at best, so the coefficient there is of little use."]}, "run_times": {"this_property": ["r²SCAN single point, 2 runs (12 atoms): 10 s (24 k-points) and 32 s (96 k-points) on 4 vCPUs (AMD EPYC).", "r²SCAN single point with band energies, 2 runs (12 atoms, 24 k-points): 9 s (bands at 74 k-points) and 9 s (bands at 44 k-points) on 16 vCPUs (AMD EPYC).", "r²SCAN single point with band energies (12 atoms, 24 k-points, bands at 11 k-points): 17 s on 4 vCPUs (AMD EPYC).", "r²SCAN+SOC single point with band energies, 9 runs (12 atoms, 24 k-points): from 17 s (bands at 9 k-points) to 3.1 min (bands at 85 k-points) on 16 vCPUs (Intel Xeon), summing to 9.5 min.", "Gaussian-process model of a hybrid's correction to the bands, 3 runs: 2 to 3 s each on 4 vCPUs (Intel Xeon), summing to 7 s.", "HSE06+SOC single point with band energies, 2 runs (12 atoms, 10 k-points, light settings): 2.6 min (bands at 18 k-points) and 2.9 min (bands at 12 k-points) on 16 vCPUs (Intel Xeon).", "r²SCAN+SOC single point with band energies, 9 runs (12 atoms, 24 k-points): from 71 s to 5.5 min (both of those: bands at 111 k-points) on 16 vCPUs (Intel Xeon), summing to 24 min.", "BoltzTraP2, band interpolation and Boltzmann transport, 3 runs (12 atoms, 11 bands): from 30 s to 70 s (both of those: 1,409 irreducible k-points) on 4 vCPUs, summing to 2.4 min.", "BoltzTraP2, band interpolation and search for valleys (12 atoms, 11 bands, 418 irreducible k-points): 15 s on 4 vCPUs (AMD EPYC).", "Together these used 11 vCPU-hours."]}}